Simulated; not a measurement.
{"formula": "YbIn2Se4", "space_group": "Cccm", "property": "electric field gradients and quadrupole couplings", "method": {"name": "r²SCAN+rVV10", "program": "dft", "known_error": "In our tests on 74 crystals, 83 quadrupole couplings of various elements lay typically 10% from the measured ones, and within 25% four times in five, though small ones can be far off."}, "notes": ["The gradients are for atoms at rest. Vzz is the tensor's principal value of largest size. A coupling is the size of eQVzz/h, for the isotope's tabulated quadrupole moment Q (Stone, IAEA, INDC(NDS)-0833, 2021). A site's number counts its element's sites in the structure's order.", "Spin–orbit coupling is left out, which can move the gradients at and beside Yb and In. In our tests it moved some heavy elements' by next to nothing, and Bi's in Bi₂Se₃ by over half.", "The remaining notes are on the crystal's structure and ground state.", "r²SCAN binds trivalent Yb too weakly, by about 0.6 eV for each Yb atom beyond its usual error, and divalent YbCl₂ by 0.4, in our tests against measurement.", "r²SCAN puts ytterbium's filled 4f states too high, so the real gap may be much wider than r²SCAN's."], "structure": {"cell": {"a": 6.792, "b": 10.431, "c": 10.553}, "sites": [["Yb", "4a", 0, 0, 0.25], ["In", "8l", 0.0049, 0.2808, 0], ["Se", "8k", 0.25, 0.25, 0.1889], ["Se", "8l", 0.2114, 0.936, 0]], "relaxed_in": "r²SCAN+rVV10", "starting_structure": "a calculated one from the Materials Project"}, "values": {"sites": {"Yb": {"Vzz_1e21_V_per_m2": null}, "In": {"Vzz_1e21_V_per_m2": -8.77, "asymmetry": 0.75, "Vzz_axis": "at 13° to its shortest bond (to Se)", "isotope": "115In", "quadrupole_coupling_size_MHz": 164, "highest_NQR_line_MHz": 26.0}, "Se1": {"Vzz_1e21_V_per_m2": -19.5, "asymmetry": 0.28}, "Se2": {"Vzz_1e21_V_per_m2": -19.8, "asymmetry": 0.79}}}, "ground_state": {"method": "r²SCAN+rVV10", "program": "dft", "energy_above_hull_meV_per_atom": 40, "magnetic_order": "none"}, "notes_on_the_results": {"notes": ["In 10²¹ V/m², Vzz comes out as −6.02 (asymmetry 0.29) at Yb. That isn't given as a value, since the f shell may be partly filled, and this calculation can't be relied on for which of its orbitals are filled.", "By Löwdin's projections, In's p orbital along the axis of Vzz holds 0.54 electrons, and the two across it 0.50 each on average. These counts move charge from anions to cations, so they compare only between sites with like neighbours, and to about 0.03 electron. In our tests an imbalance of under 0.2 electron followed the gradient poorly."]}, "run_times": {"this_property": ["r²SCAN+rVV10 single point with electric field gradients, 2 runs (14 atoms): 32 s (256 k-points) and 39 s (500 k-points) on 16 vCPUs (AMD EPYC).", "r²SCAN+rVV10 single point (14 atoms, 256 k-points): 36 s on 16 vCPUs (AMD EPYC).", "Together these used 29 vCPU-minutes."]}}